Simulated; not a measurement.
{"series": "Loss of X from VX4 as a radical, in the gas", "what_changes": "the ligand X", "about": "These values are gathered from the members' own records, and the series may have further members that aren't given here. A pair of members is compared in the methods that have both. The methods disagree on it if two put it in opposite orders, each by more than any stated margin, and it's otherwise too close to tell if one is within that margin. Signs are counted likewise. A percentage is null where the mean size is within the margin. Agreement between methods doesn't show that they're right.", "quantities": [{"quantity": "the reaction's enthalpy at 298 K, in kJ/mol", "methods_and_checks": ["Single points, in Gaussian bases, on PBE0-D3(BJ) structures, with shared vibrational and spin–orbit terms. CCSD(T) is in a triple-zeta basis, with MP2's correction to quadruple zeta. A member may never have been made. The check that follows covers only the members that are marked as within it. On 30 measured transition metals' bond enthalpies (nearly all to F, Cl or methyl, and none of them to Zr or Hf), ωB97M-V is off by a mean of 18 kJ/mol (4.8%), and passes the marks that were set beforehand."], "members": [{"member": "VH4 (X = H)", "note": "CCSD(T) is unsure for VH4, whose T1 diagnostic is 0.046. CCSD(T) is unsure for VH3, whose T1 diagnostic is 0.048.", "ωB97M-V": 161.0, "PBE0-D3(BJ)": 155.7, "r²SCAN-D4": 178.4, "ωB97M(2)": 171.9, "CCSD(T)": 178.0}, {"member": "VMe4 (X = Me)", "note": "It's within the check. CCSD(T) is unsure for VMe3, whose T1 diagnostic is 0.116.", "ωB97M-V": 211.1, "PBE0-D3(BJ)": 212.8, "r²SCAN-D4": 226.9, "ωB97M(2)": 232.3, "CCSD(T)": 233.6}, {"member": "VEt4 (X = Et)", "note": "It's within the check.", "ωB97M-V": 185.6, "PBE0-D3(BJ)": 186.3, "r²SCAN-D4": 191.4, "ωB97M(2)": 203.1, "CCSD(T)": 203.1}, {"member": "V(nPr)4 (X = nPr, propyl)", "note": "It's within the check.", "ωB97M-V": 183.7, "PBE0-D3(BJ)": 183.6, "r²SCAN-D4": 189.9, "ωB97M(2)": 202.0}, {"member": "V(iPr)4 (X = iPr, isopropyl)", "note": "It's within the check.", "ωB97M-V": 184.3, "PBE0-D3(BJ)": 180.8, "r²SCAN-D4": 182.9, "ωB97M(2)": 206.2}, {"member": "V(iBu)4 (X = iBu, isobutyl)", "note": "It's within the check.", "ωB97M-V": 180.9, "PBE0-D3(BJ)": 177.9, "r²SCAN-D4": 181.5, "ωB97M(2)": 196.0}, {"member": "V(tBu)4 (X = tBu, tert-butyl)", "note": "It's within the check.", "ωB97M-V": 140.3, "PBE0-D3(BJ)": 127.8, "r²SCAN-D4": 129.2, "ωB97M(2)": 161.6}, {"member": "V(CF3)4 (X = CF3, trifluoromethyl)", "note": "It's within the check. Without the double hybrid the functionals' values of the reaction energy still span 53 kJ/mol, and no CCSD(T) decides between them. Its own record has more doubts.", "ωB97M-V": 226.1, "PBE0-D3(BJ)": 188.0, "r²SCAN-D4": 241.5, "ωB97M(2)": 254.9}, {"member": "V(vinyl)4 (X = vinyl, vinyl)", "ωB97M-V": 201.5, "PBE0-D3(BJ)": 207.9, "r²SCAN-D4": 212.9, "ωB97M(2)": 217.3, "CCSD(T)": 217.1}, {"member": "VPh4 (X = Ph)", "ωB97M-V": 249.5, "PBE0-D3(BJ)": 254.8, "r²SCAN-D4": 264.9, "ωB97M(2)": 288.6}, {"member": "V(SiMe3)4 (X = SiMe3, trimethylsilyl)", "ωB97M-V": 164.6, "PBE0-D3(BJ)": 159.1, "r²SCAN-D4": 164.8, "ωB97M(2)": 185.0}, {"member": "VF4 (X = F)", "note": "It's within the check. The DFT code warned of VF3 in CCSD(T) (reference not lowest), so that method's value is less sure.", "ωB97M-V": 438.8, "PBE0-D3(BJ)": 440.9, "r²SCAN-D4": 489.7, "ωB97M(2)": 455.1, "CCSD(T)": 444.1}, {"member": "VCl4 (X = Cl)", "note": "It's within the check. The DFT code warned of VCl3 in CCSD(T) (reference not lowest), so that method's value is less sure.", "ωB97M-V": 275.8, "PBE0-D3(BJ)": 293.9, "r²SCAN-D4": 336.9, "ωB97M(2)": 316.3, "CCSD(T)": 297.5}, {"member": "VBr4 (X = Br)", "note": "It's within the check. ωB97M-V's reaction energy is 43 kJ/mol below CCSD(T)'s 262 (both electronic), so the main value is unsure. The DFT code warned of VBr3 in CCSD(T) (reference not lowest), so that method's value is less sure. Its own record has more doubts.", "ωB97M-V": 201.5, "PBE0-D3(BJ)": 232.9, "r²SCAN-D4": 275.3, "ωB97M(2)": 271.9, "CCSD(T)": 244.4}, {"member": "VI4 (X = I)", "note": "It's within the check. ωB97M-V's reaction energy is 56 kJ/mol below CCSD(T)'s 216 (both electronic), so the main value is unsure. The DFT code warned of VI4 in CCSD(T) (reference not lowest), so that method's value is less sure. The DFT code warned of VI3 in CCSD(T) (large singles, reference not lowest), so that method's value is less sure.", "ωB97M-V": 129.0, "PBE0-D3(BJ)": 168.6, "r²SCAN-D4": 203.2, "ωB97M(2)": 228.6, "CCSD(T)": 185.4}, {"member": "V(NCO)4 (X = NCO, isocyanato)", "note": "ωB97M-V's reaction energy is 31 kJ/mol below CCSD(T)'s 338 (both electronic), so the main value is unsure. The DFT code warned of V(NCO)3 in CCSD(T) (reference not lowest), so that method's value is less sure.", "ωB97M-V": 297.6, "PBE0-D3(BJ)": 320.6, "r²SCAN-D4": 353.0, "ωB97M(2)": 336.3, "CCSD(T)": 328.3}, {"member": "V(NH2)4 (X = NH2, amido)", "note": "CCSD(T) is unsure for V(NH2)3, whose T1 diagnostic is 0.044.", "ωB97M-V": 310.4, "PBE0-D3(BJ)": 312.8, "r²SCAN-D4": 333.9, "ωB97M(2)": 336.0, "CCSD(T)": 333.2}, {"member": "V(NHMe)4 (X = NHMe, methylamido)", "note": "ωB97M-V's reaction energy is 31 kJ/mol below CCSD(T)'s 341 (both electronic), so the main value is unsure.", "ωB97M-V": 297.0, "PBE0-D3(BJ)": 298.4, "r²SCAN-D4": 315.4, "ωB97M(2)": 328.9, "CCSD(T)": 328.4}, {"member": "V(NHtBu)4 (X = NHtBu, tert-butylamido)", "ωB97M-V": 294.8, "PBE0-D3(BJ)": 294.5, "r²SCAN-D4": 310.2, "ωB97M(2)": 327.7}, {"member": "V(NMe2)4 (X = NMe2, dimethylamido)", "ωB97M-V": 282.6, "PBE0-D3(BJ)": 281.9, "r²SCAN-D4": 295.8, "ωB97M(2)": 318.4}, {"member": "V(NEtMe)4 (X = NEtMe, ethylmethylamido)", "ωB97M-V": 269.0, "PBE0-D3(BJ)": 270.2, "r²SCAN-D4": 284.0, "ωB97M(2)": 306.8}, {"member": "V(NEt2)4 (X = NEt2, diethylamido)", "ωB97M-V": 268.5, "PBE0-D3(BJ)": 270.1, "r²SCAN-D4": 287.1, "ωB97M(2)": 308.9}, {"member": "V(NiPr2)4 (X = NiPr2, diisopropylamido)", "ωB97M-V": 189.1, "PBE0-D3(BJ)": 189.8, "r²SCAN-D4": 211.8, "ωB97M(2)": 236.8}, {"member": "V(OH)4 (X = OH, hydroxo)", "note": "CCSD(T) is unsure for V(OH)3, whose T1 diagnostic is 0.054.", "ωB97M-V": 368.8, "PBE0-D3(BJ)": 373.2, "r²SCAN-D4": 408.9, "ωB97M(2)": 393.9, "CCSD(T)": 389.4}, {"member": "V(OMe)4 (X = OMe, methoxo)", "note": "ωB97M-V's reaction energy is 32 kJ/mol below CCSD(T)'s 374 (both electronic), so the main value is unsure.", "ωB97M-V": 327.5, "PBE0-D3(BJ)": 327.1, "r²SCAN-D4": 361.7, "ωB97M(2)": 358.1, "CCSD(T)": 359.4}, {"member": "V(OEt)4 (X = OEt, ethoxo)", "ωB97M-V": 328.6, "PBE0-D3(BJ)": 326.3, "r²SCAN-D4": 359.3, "ωB97M(2)": 362.8}, {"member": "V(OiPr)4 (X = OiPr, isopropoxo)", "ωB97M-V": 340.4, "PBE0-D3(BJ)": 339.1, "r²SCAN-D4": 370.3, "ωB97M(2)": 374.5}, {"member": "V(OtBu)4 (X = OtBu, tert-butoxo)", "ωB97M-V": 346.8, "PBE0-D3(BJ)": 341.9, "r²SCAN-D4": 373.6, "ωB97M(2)": 378.8}, {"member": "V(OSiMe3)4 (X = OSiMe3, trimethylsiloxo)", "ωB97M-V": 394.7, "PBE0-D3(BJ)": 396.2, "r²SCAN-D4": 418.3, "ωB97M(2)": 421.1}, {"member": "V(SH)4 (X = SH, sulfanyl)", "note": "ωB97M-V's reaction energy is 35 kJ/mol below CCSD(T)'s 276 (both electronic), so the main value is unsure. CCSD(T) is unsure for V(SH)3, whose T1 diagnostic is 0.060.", "ωB97M-V": 232.4, "PBE0-D3(BJ)": 251.5, "r²SCAN-D4": 282.7, "ωB97M(2)": 288.5, "CCSD(T)": 267.1}, {"member": "V(SMe)4 (X = SMe, methanethiolato)", "note": "ωB97M-V's reaction energy is 38 kJ/mol below CCSD(T)'s 276 (both electronic), so the main value is unsure.", "ωB97M-V": 222.5, "PBE0-D3(BJ)": 247.6, "r²SCAN-D4": 278.5, "ωB97M(2)": 287.1, "CCSD(T)": 261.0}], "agreement": {"margin": 4.0, "all methods": {"on_each_member's_sign": {"agree": 31, "disagree": 0}, "on_each_pair's_order": {"agree": 421, "disagree": 23, "too_close_to_tell": 21}}, "PBE0-D3(BJ) against ωB97M-V": {"on_each_member's_sign": {"agree": 31, "disagree": 0}, "on_each_pair's_order": {"agree": 436, "disagree": 9, "too_close_to_tell": 20}, "mean_difference": 3.48, "mean_absolute_difference_as_percent_of_the_mean_size": 3.3, "mean_absolute_difference_in_changes_between_members_as_percent_of_their_mean_size": 15.4}, "r²SCAN-D4 against ωB97M-V": {"on_each_member's_sign": {"agree": 31, "disagree": 0}, "on_each_pair's_order": {"agree": 429, "disagree": 16, "too_close_to_tell": 20}, "mean_difference": 26.1, "mean_absolute_difference_as_percent_of_the_mean_size": 10.6, "mean_absolute_difference_in_changes_between_members_as_percent_of_their_mean_size": 27.4}, "ωB97M(2) against ωB97M-V": {"on_each_member's_sign": {"agree": 31, "disagree": 0}, "on_each_pair's_order": {"agree": 433, "disagree": 12, "too_close_to_tell": 20}, "mean_difference": 33.9, "mean_absolute_difference_as_percent_of_the_mean_size": 13.3, "mean_absolute_difference_in_changes_between_members_as_percent_of_their_mean_size": 21.2}, "CCSD(T) against ωB97M-V": {"on_each_member's_sign": {"agree": 15, "disagree": 0}, "on_each_pair's_order": {"agree": 101, "disagree": 2, "too_close_to_tell": 2}, "mean_difference": 27.3, "mean_absolute_difference_as_percent_of_the_mean_size": 10.6, "mean_absolute_difference_in_changes_between_members_as_percent_of_their_mean_size": 15.0}}}, {"quantity": "the length of the bond that breaks, in Å", "methods_and_checks": ["Relaxed in PBE0-D3(BJ), in the DFT code. On 33 measured gas-phase bond lengths, PBE0-D3(BJ) is off by a mean of 0.009 Å (0.5%), and passes the marks that were set beforehand."], "members": [{"member": "VH4 (X = H)", "PBE0-D3(BJ)": 1.635}, {"member": "VMe4 (X = Me)", "PBE0-D3(BJ)": 2.007}, {"member": "VEt4 (X = Et)", "PBE0-D3(BJ)": 2.013}, {"member": "V(nPr)4 (X = nPr, propyl)", "PBE0-D3(BJ)": 2.011}, {"member": "V(iPr)4 (X = iPr, isopropyl)", "PBE0-D3(BJ)": 2.02}, {"member": "V(iBu)4 (X = iBu, isobutyl)", "PBE0-D3(BJ)": 2.023}, {"member": "V(tBu)4 (X = tBu, tert-butyl)", "PBE0-D3(BJ)": 2.085}, {"member": "V(CF3)4 (X = CF3, trifluoromethyl)", "PBE0-D3(BJ)": 2.02}, {"member": "V(vinyl)4 (X = vinyl, vinyl)", "PBE0-D3(BJ)": 1.998}, {"member": "VPh4 (X = Ph)", "PBE0-D3(BJ)": 2.004}, {"member": "V(SiMe3)4 (X = SiMe3, trimethylsilyl)", "PBE0-D3(BJ)": 2.546}, {"member": "VF4 (X = F)", "PBE0-D3(BJ)": 1.717}, {"member": "VCl4 (X = Cl)", "PBE0-D3(BJ)": 2.125}, {"member": "VBr4 (X = Br)", "PBE0-D3(BJ)": 2.273}, {"member": "VI4 (X = I)", "PBE0-D3(BJ)": 2.486}, {"member": "V(NCO)4 (X = NCO, isocyanato)", "PBE0-D3(BJ)": 1.822}, {"member": "V(NH2)4 (X = NH2, amido)", "PBE0-D3(BJ)": 1.847}, {"member": "V(NHMe)4 (X = NHMe, methylamido)", "PBE0-D3(BJ)": 1.85}, {"member": "V(NHtBu)4 (X = NHtBu, tert-butylamido)", "PBE0-D3(BJ)": 1.858}, {"member": "V(NMe2)4 (X = NMe2, dimethylamido)", "PBE0-D3(BJ)": 1.859}, {"member": "V(NEtMe)4 (X = NEtMe, ethylmethylamido)", "PBE0-D3(BJ)": 1.861}, {"member": "V(NEt2)4 (X = NEt2, diethylamido)", "PBE0-D3(BJ)": 1.863}, {"member": "V(NiPr2)4 (X = NiPr2, diisopropylamido)", "PBE0-D3(BJ)": 1.896}, {"member": "V(OH)4 (X = OH, hydroxo)", "PBE0-D3(BJ)": 1.785}, {"member": "V(OMe)4 (X = OMe, methoxo)", "PBE0-D3(BJ)": 1.772}, {"member": "V(OEt)4 (X = OEt, ethoxo)", "PBE0-D3(BJ)": 1.786}, {"member": "V(OiPr)4 (X = OiPr, isopropoxo)", "PBE0-D3(BJ)": 1.785}, {"member": "V(OtBu)4 (X = OtBu, tert-butoxo)", "PBE0-D3(BJ)": 1.772}, {"member": "V(OSiMe3)4 (X = OSiMe3, trimethylsiloxo)", "PBE0-D3(BJ)": 1.782}, {"member": "V(SH)4 (X = SH, sulfanyl)", "PBE0-D3(BJ)": 2.211}, {"member": "V(SMe)4 (X = SMe, methanethiolato)", "PBE0-D3(BJ)": 2.202}]}]}